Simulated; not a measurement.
{"formula": "FeCo8", "space_group": "I4/mmm", "property": "relaxed structure and formation energy", "method": {"name": "r²SCAN", "program": "dft", "known_error": "On magnetic metals in our tests, it missed measured formation enthalpies by 0.08 eV per atom and volumes by 2% on average. Its competing phases and elements may have used one too. Put on one zero, their energies agreed within 0.13 meV per atom in nine of ten, but about one magnetic run in fifty ended in another state."}, "notes": ["A learned potential took the relaxation's first steps, and DFT finished it. No distortion of lower symmetry was looked for, except any that an order of spins or orbitals brings, so the crystal may be unstable against one.", "The hull is built from a list of measured and predicted phases of these elements, in the same method. Most of those were relaxed by a learned potential and then loosely by DFT, which in a few left the potential's cell as it was.", "In our tests the cohesive energies of 22 transition metals missed by 0.4 eV per atom on average, and a compound carries its elements' errors in proportion.", "The states at the Fermi level are averaged over about 0.1 eV.", "A label such as Co1 counts that element's sites, in the structure's order.", "The formation energy is relative to ferromagnetic bcc Fe and ferromagnetic fcc Co (lower in r²SCAN than its usual form).", "Our list of phases has no other structure of this formula, so none was compared.", "r²SCAN puts the magnetic metals Cr, Fe and Co too low in energy beside many of their compounds, so one that has been made can seem unstable, most of all where that element is among its competing phases. In our tests, the formation energies of CoSb, Co₂P, Zr₂Co, HfCo₂, FeGe, FeSi and Cr₃Si lay about 0.1 to 0.2 eV per atom above measured ones, but those of Pt's alloys with Cr or Fe (CrPt₃, FePt, FePt₃ and Fe₃Pt) lay about as far below.", "r²SCAN can give a metal moments that are too large, or that the real one lacks, and can choose the wrong order."], "structure": {"cell": {"a": 7.482, "c": 3.523}, "sites": [["Fe", "2a", 0, 0, 0], ["Co", "8h", 0.3308, 0.3308, 0], ["Co", "8i", 0.3369, 0, 0]], "relaxed_in": "r²SCAN", "before_relaxation": {"source": "a calculated one from the Open Quantum Materials Database", "space_group": "I4/mmm", "cell": {"a": 7.449, "c": 3.504}, "sites": [["Fe", "2a", 0, 0, 0], ["Co", "8h", 0.3307, 0.3307, 0], ["Co", "8i", 0.336, 0, 0]]}}, "values": {"formation_energy_eV_per_atom": -0.005, "energy_above_hull_meV_per_atom": 44, "cohesive_energy_eV_per_atom": 4.73, "band_gap_eV": 0.0, "states_at_fermi_level_per_eV_per_atom": 0.72, "unenhanced_sommerfeld_coefficient_mJ_per_K2_per_mol_of_atoms": 1.69, "density_g_per_cm3": 8.88, "volume_Å3_per_atom": 10.96, "magnetic_order": "ferromagnetic", "kind_of_order_is_decided_in_this_method": true, "net_moment_μB_per_formula_unit": 17.49, "dimensions_of_bonding": 3, "is_polar": false, "nearest_neighbours_Å": {"Co–Co": 2.44, "Fe–Co": 2.51}, "neighbours": {"Fe": "12 Co (8 at 2.51 and 4 at 2.52 Å) [cuboctahedron]", "Co1": "10 Co at 2.45 to 2.53 Å and 2 Fe at 2.51 Å [cuboctahedron]", "Co2": "11 Co at 2.44 to 2.51 Å and 1 Fe at 2.52 Å [cuboctahedron]"}, "shortest_distances_of_other_pairs_Å": {"Fe–Fe": 3.52}, "lowest_mixture_of_other_formulas": [{"formula": "Co", "share_of_atoms": 0.741}, {"formula": "Fe3Co4", "space_group": "I4/mmm", "share_of_atoms": 0.259, "formation_energy_eV_per_atom": -0.189, "structure_is_from": "Alexandria"}], "energy_above_that_mixture_meV_per_atom": 44}, "notes_on_the_results": {"notes": ["The relaxed crystal is itself among the listed phases, one from OQMD."]}, "run_times": {"relaxation_and_ground_state": ["The learned potential PET-OMat, first guess at the structure, which DFT may not use (9 atoms): 7 s on 4 vCPUs (Intel Xeon).", "r²SCAN single point, 15 runs: from 8 s (9 atoms, 81 k-points, spin-polarised) to 3.0 min (36 atoms, 250 k-points, spin-polarised) on 4 vCPUs, summing to 9.2 min.", "r²SCAN relaxation, 4 runs (spin-polarised): from 30 s (9 atoms, 375 k-points, 6 steps) to 2.8 min (36 atoms, 96 k-points, 7 steps) on 4 vCPUs (Intel Xeon), summing to 5.0 min.", "r²SCAN single point, 2 runs (9 atoms, spin-polarised): 72 s (648 k-points, light settings) and 97 s (1,029 k-points) on 4 vCPUs.", "r²SCAN single point with band energies (9 atoms, 1,029 k-points, bands at 229 k-points, spin-polarised): 67 s on 4 vCPUs (Intel Xeon 6975P-C).", "Together these used 73 vCPU-minutes."]}}